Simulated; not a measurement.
{"formula": "Au2TiIn", "space_group": "Fm-3m", "property": "Bader charges", "method": {"name": "r²SCAN, with Bader's analysis of the density", "program": "our DFT code", "known_error": "In our tests on over 100 crystals, our DFT code's and VASP's mean charges of an element differed by 0.01 e in the median, and by about 0.3 e at most, in perchlorates, where our DFT code's match a calculation with all the electrons."}, "notes": ["A Bader charge is not an oxidation state: in a salt it's usually smaller, and in an alloy it also counts how the atoms share the space.", "Our own script averages the atoms' charges, and gives any maximum of the density on a bond between two like atoms of a non-metal or metalloid to those atoms.", "Electrons between the atoms, as in an electride, count as an atom's unless the density has a maximum there.", "The values leave out spin–orbit coupling."], "caution": "The crystal's structure or ground state is in some doubt; see the notes after the results.", "structure": {"cell": {"a": 6.613}, "sites": [["Au", "8c", 0.25, 0.25, 0.25], ["Ti", "4a", 0, 0, 0], ["In", "4b", 0.5, 0.5, 0.5]], "relaxed_in": "r²SCAN", "starting_structure": "a measured one from the Crystallography Open Database"}, "values": {"mean_charges_e": {"Au": -1.06, "Ti": 1.49, "In": 0.64}, "mean_basin_volumes_Å3": {"Au": 22.6, "Ti": 10.9, "In": 16.3}}, "ground_state": {"method": "r²SCAN", "program": "our DFT code", "energy_above_hull_meV_per_atom": 77, "magnetic_order": "antiferromagnetic"}, "notes_on_the_results": {"notes": ["The remaining notes are on the crystal's structure and ground state.", "Only some starts reach its moments, and DFT often gives such a metal moments that the real one lacks, so this one's may not be real.", "In its magnetic order, a distortion strains the crystal by up to 1.6%, which is averaged out in the structure that is given."]}, "run_times": {"this_property": ["Our DFT code, r²SCAN single point with Bader charges (8 atoms, 1,372 k-points, spin-polarised): 28 s on 16 vCPUs (AMD EPYC)."]}}